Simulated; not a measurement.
{"formula": "NiPd2Zn4", "space_group": "I4/mmm", "property": "relaxed structure and formation energy", "method": {"name": "r²SCAN", "program": "dft", "known_error": "On alloys and other crystals with few anions or none in our tests, it missed measured formation enthalpies by 0.05 eV per atom and volumes by 1.5% on average. Its competing phases and elements may have used any of our builds. Put on one zero, their energies agreed within 0.13 meV per atom in nine of ten, but about one magnetic run in fifty ended in another state."}, "notes": ["A learned potential took the relaxation's first steps, and DFT finished it. No distortion of lower symmetry was looked for, except any that an order of spins or orbitals brings, so the crystal may be unstable against one.", "The hull is built from a list of measured and predicted phases of these elements, in the same method. Most of those were relaxed by a learned potential and then loosely by DFT, which in a few left the potential's cell as it was.", "In our tests the cohesive energies of 22 transition metals missed by 0.4 eV per atom on average, and a compound carries its elements' errors in proportion.", "The states at the Fermi level are averaged over about 0.1 eV.", "The formation energy is relative to ferromagnetic fcc Ni, fcc Pd (ferromagnetic in r²SCAN, unlike the real metal; the moments lower that metal by about 10 meV per Pd atom) and hcp Zn.", "Our list of phases has no other structure of this formula, so none was compared."], "values": {"formation_energy_eV_per_atom": -0.359, "energy_above_hull_meV_per_atom": 76, "cohesive_energy_eV_per_atom": 3.04, "band_gap_eV": 0.0, "states_at_fermi_level_per_eV_per_atom": 0.36, "unenhanced_sommerfeld_coefficient_mJ_per_K2_per_mol_of_atoms": 0.84, "density_g_per_cm3": 8.87, "volume_Å3_per_atom": 14.26, "magnetic_order": "none", "dimensions_of_bonding": 3, "is_polar": false, "nearest_neighbours_Å": {"Ni–Zn": 2.43, "Pd–Zn": 2.58}, "neighbours": {"Ni": "8 Zn at 2.43 Å and 2 Pd at 2.90 Å", "Pd": "8 Zn (4 at 2.58 and 4 at 2.70 Å), 4 Pd at 2.89 Å and 1 Ni at 2.90 Å", "Zn": "2 Ni at 2.43 Å, 4 Pd (2 at 2.58 and 2 at 2.70 Å) and 5 Zn (1 at 2.64 and 4 at 2.89 Å)"}, "lowest_mixture_of_other_formulas": [{"formula": "PdZn", "space_group": "P4/mmm", "share_of_atoms": 0.429, "formation_energy_eV_per_atom": -0.596, "structure_is_from": "the Materials Project"}, {"formula": "NiZn", "space_group": "P4/mmm", "share_of_atoms": 0.286, "formation_energy_eV_per_atom": -0.254, "structure_is_from": "the Materials Project"}, {"formula": "PdZn3", "space_group": "I4/mmm", "share_of_atoms": 0.286, "formation_energy_eV_per_atom": -0.376, "structure_is_from": "the Materials Project"}], "energy_above_that_mixture_meV_per_atom": 76}, "structure": {"cell": {"a": 4.085, "c": 11.966}, "sites": [["Ni", "2a", 0, 0, 0], ["Pd", "4e", 0, 0, 0.2423], ["Zn", "8g", 0, 0.5, 0.1104]], "relaxed_in": "r²SCAN", "before_relaxation": {"source": "a calculated one from the Alexandria database", "space_group": "I4/mmm", "cell": {"a": 4.162, "c": 12.063}, "sites": [["Ni", "2a", 0, 0, 0], ["Pd", "4e", 0, 0, 0.2424], ["Zn", "8g", 0, 0.5, 0.1105]]}}, "notes_on_the_results": {"notes": ["No lower state came from starting with parallel or opposed spins."]}, "run_times": {"relaxation_and_ground_state": ["The learned potential PET-OMat, first guess at the structure, which DFT may not use (7 atoms): 8 s on 4 vCPUs (Intel Xeon).", "r²SCAN single point, 8 runs: from 5 s (7 atoms, 100 k-points, spin-polarised) to 15 s (14 atoms, 144 k-points, spin-polarised, light settings) on 4 vCPUs, summing to 77 s.", "r²SCAN single point (14 atoms, 144 k-points, spin-polarised, light settings): 11 s on 16 vCPUs (AMD EPYC).", "r²SCAN relaxation (7 atoms, 400 k-points, 6 steps): 9 s on 4 vCPUs (AMD EPYC).", "r²SCAN relaxation (7 atoms, 864 k-points, 5 steps): 7 s on 16 vCPUs (AMD EPYC).", "r²SCAN single point with band energies (7 atoms, 512 k-points, bands at 187 k-points): 26 s on 4 vCPUs (Intel Xeon).", "Together these used 13 vCPU-minutes."]}}